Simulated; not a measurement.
{"formula": "BaGa2As2", "space_group": "P2_1/c", "property": "point defect", "of": {"defect": "Te on As's site", "site": ["As", "4e", 0.2351, 0.6805, 0.0488]}, "method": {"name": "HSE06 supercell at one k-point, with the atoms held where r²SCAN+rVV10 left them after a search in PBEsol, and corrected for its size", "program": "VASP 6.6.1, with our DFT code for the band gap and the permittivities, and pydefect 0.10.1 for the correction", "known_error": "Twenty donors' levels were 0.13 eV from measured ones on average, but the eight deeper than 0.1 eV were 0.3 off and the worst 1.2."}, "notes": ["Charges from +1 to −1 were calculated, in a supercell of 60 atoms whose images lie 9.9 Å apart. There, at one mean-value k-point, away from Γ, VASP relaxed twelve defect structures with PBEsol, and then, with r²SCAN+rVV10, the best at each charge that the defect held. A relaxation stops, often at its first step in the second functional, once it is predicted to gain under 4 meV more in the first or 8 meV in the second, and that gain is counted. One that runs out of steps may have up to 50 meV left. The size correction (after Kumagai and Oba) uses a static permittivity of 18 to 21 by axis. Of two sites it is on the one that is lowest at a charge of +1, by 0.03 eV in PBEsol. Its other charges were started only there, and on another site its levels may differ.", "Only the nearest neighbours are listed, so longer bonds may be left out.", "The remaining notes are on the crystal's structure and ground state.", "The gap in r²SCAN+rVV10 is typically 20 to 30% too narrow, by our tests."], "caution": "The crystal's structure or ground state is in some doubt; see the notes after the results.", "values": {"host_band_gap_eV": 1.73, "stable_charges": [1, -1], "further_charges_may_be_stable": true, "transition_levels": [{"charges": "+1/-1", "above_valence_band_eV": 1.6, "below_conduction_band_eV": 0.13}]}, "structure": {"cell": {"a": 7.475, "b": 9.888, "c": 7.627, "beta": 115.39}, "sites": [["Ba", "4e", 0.0867, 0.1009, 0.2808], ["Ga", "4e", 0.4378, 0.0137, 0.7593], ["Ga", "4e", 0.4446, 0.7101, 0.8691], ["As", "4e", 0.2351, 0.6805, 0.0488], ["As", "4e", 0.2881, 0.1106, 0.9695]], "relaxed_in": "r²SCAN+rVV10", "starting_structure": "a measured one from the Crystallography Open Database"}, "ground_state": {"method": "r²SCAN+rVV10", "program": "our DFT code", "energy_above_hull_meV_per_atom": 0, "magnetic_order": "none"}, "notes_on_the_results": {"notes": ["VASP then ran HSE06 on three of the defect's structures and on the perfect cell, with the atoms held. Those are the states that were stable in r²SCAN or might become so, and the hybrid hasn't tested any other charge. The valence-band top is the perfect cell's highest level, moved by r²SCAN's step from its k-point to the true top, and the gap of 1.7 eV is HSE06's by our DFT code.", "As the Fermi level rises through the gap, the defect's charge goes from +1 to −1. (+1/−1) lies 1.60 eV above the valence-band top and 0.13 eV below the conduction-band bottom. It takes more than one electron at once, but there the charge 0 lies 0.04 eV higher, so near that a negative U isn't shown.", "Counting from the valence-band top, the study from r²SCAN+rVV10's energies, in the same gap, has (+1/−1) at 1.51 eV.", "At a charge of +1, it has 3 Ga at 2.73 to 2.82 Å, where As had 3 Ga at 2.50 to 2.54 Å. At a charge of −1, it has 3 Ga at 2.70 to 2.90 Å, where As had 3 Ga at 2.50 to 2.54 Å.", "The remaining notes are on the crystal's structure and ground state.", "Learned potentials relaxed some other structures of this formula and put them higher, and DFT didn't calculate them, so one may still be lower."]}, "run_times": {"this_property": ["Our DFT code, r²SCAN single point, 2 runs (20 atoms): 14 s (3×3×3 k-mesh) and 37 s (90 k-points) on 4 vCPUs.", "Our DFT code, r²SCAN single point with band energies, 4 runs (20 atoms): from 20 s (3×3×3 k-mesh, bands at 26 k-points) to 63 s (3×3×3 k-mesh, bands at 44 k-points) on 4 vCPUs, summing to 2.4 min.", "Our DFT code, r²SCAN single point with band energies, 2 runs (20 atoms, 3×3×3 k-mesh): 9 s (bands at 17 k-points) and 13 s (bands at 44 k-points) on 16 vCPUs (AMD EPYC).", "Our DFT code, HSE06 single point with band energies (20 atoms, 3×3×3 k-mesh, bands at 4 k-points): 3.0 min on 32 vCPUs (AMD EPYC).", "Our DFT code, r²SCAN DFPT Γ-point phonons, permittivity and Born charges with their ground state (20 atoms, 45 k-points, 144-point k-mesh for the density and further k-points of its own for the field's response): 14 s on one H100 GPU.", "pydefect, finite-size charge corrections, 13 runs: 2 to 3 s each on 4 vCPUs (AMD EPYC), summing to 38 s.", "Its runs, timed or not, include those on the perfect crystal, and the semilocal search for the defect's structures."]}}